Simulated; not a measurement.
{"formula": "CuCN2", "space_group": "Cmcm", "property": "relaxed structure and formation energy", "method": {"name": "r²SCAN", "program": "dft", "known_error": "On layered and molecular crystals in our tests, it missed measured formation enthalpies by 0.09 eV per atom on average, and without dispersion forces made volumes 4% too large. Its competing phases and elements may have used any of our builds. Put on one zero, their energies agreed within 0.13 meV per atom in nine of ten, but about one magnetic run in fifty ended in another state."}, "notes": ["A learned potential took the relaxation's first steps, and DFT finished it. No distortion of lower symmetry was looked for, except any that an order of spins or orbitals brings, so the crystal may be unstable against one.", "The hull is built from a list of measured and predicted phases of these elements, in the same method. Most of those were relaxed by a learned potential and then loosely by DFT, which in a few left the potential's cell as it was.", "In our tests the cohesive energies of 22 transition metals missed by 0.4 eV per atom on average, and a compound carries its elements' errors in proportion.", "The formation energy is relative to fcc Cu, graphite and N₂ molecules.", "Our list of phases has no other structure of this formula, so none was compared.", "A non-collinear magnetic order, of which none was calculated, may be lower.", "Its gap is called direct or indirect in the zone of the magnetic cell, which is twice as large as the crystal's primitive cell and folds its bands.", "r²SCAN can choose the wrong magnetic order, or give one to a crystal that really has none."], "caution": "Some of these results are doubtful; see the notes after them.", "structure": {"cell": {"a": 2.971, "b": 6.276, "c": 9.409}, "sites": [["Cu", "4a", 0, 0, 0], ["C", "4c", 0, 0.3942, 0.25], ["N", "8f", 0, 0.3868, 0.1198]], "relaxed_in": "r²SCAN", "before_relaxation": {"source": "a measured one from the Crystallography Open Database", "space_group": "Cmcm", "cell": {"a": 2.992, "b": 6.178, "c": 9.4}, "sites": [["Cu", "4a", 0, 0, 0], ["C", "4c", 0, 0.3889, 0.25], ["N", "8f", 0, 0.3826, 0.1185]]}}, "values": {"formation_energy_eV_per_atom": 0.295, "energy_above_hull_meV_per_atom": 303, "cohesive_energy_eV_per_atom": 4.98, "band_gap_eV": 0.41, "gap_is_direct": false, "least_direct_gap_eV": 0.81, "density_g_per_cm3": 3.92, "volume_Å3_per_atom": 10.96, "magnetic_order": "antiferromagnetic", "kind_of_order_is_decided_in_this_method": true, "net_moment_μB_per_formula_unit": 0.0, "dimensions_of_bonding": 2, "is_polar": false, "nearest_neighbours_Å": {"C–N": 1.23, "Cu–N": 2.0}, "neighbours": {"Cu": "6 N (4 at 2.00 and 2 at 2.68 Å) [CuN₄ square, angles 84 to 96°]", "C": "2 N at 1.23 Å (176° apart)", "N": "1 C at 1.23 Å and 3 Cu (2 at 2.00 and 1 at 2.68 Å)"}, "shortest_distances_of_other_pairs_Å": {"Cu–C": 2.86, "Cu–Cu": 2.97}, "lowest_mixture_of_other_formulas": [{"formula": "N2", "space_group": "Pa-3", "share_of_atoms": 0.5, "formation_energy_eV_per_atom": -0.016, "structure_is_from": "the Materials Project"}, {"formula": "C", "share_of_atoms": 0.25}, {"formula": "Cu", "share_of_atoms": 0.25}], "energy_above_that_mixture_meV_per_atom": 303}, "measured": ["Measured at an unlisted temperature: a = 2.992 Å, b = 6.178 Å and c = 9.400 Å (Zeitschrift für Naturforschung B 60, 593, 2005; COD 7222502). The relaxed volume is 1.0% larger. In the measured cell, the relaxed fractional coordinates put every atom within 0.04 Å of its measured place.", "Measured: volume 10.86 Å³/atom (diffraction)."], "notes_on_the_results": {"notes": ["Through its 6 N, Cu shares edges with 6 Cu. That count leaves out C.", "The strongest bonds, judged by their lengths, form layers, and the shortest contact between those is Cu–N at 2.68 Å. The longer bonds between the layers would make it count as three-dimensional if all were about 0.1 Å shorter, so calling it layered says little about how firmly the layers hold.", "The relaxed crystal is itself among the listed phases, one from the Materials Project, and the Materials Project or the COD lists a sample in its space group.", "Without a U, the gap in r²SCAN of a compound with moments on an open d shell can be several times too narrow."]}, "run_times": {"relaxation_and_ground_state": ["r²SCAN single point, 9 runs (8 atoms): from 5 s (120 k-points, spin-polarised) to 10 s (384 k-points, spin-polarised, light settings) on 4 vCPUs (AMD EPYC), summing to 71 s.", "r²SCAN single point, 8 runs (spin-polarised, light settings): from 7 s (16 atoms, 192 k-points) to 21 s (32 atoms, 144 k-points) on 16 vCPUs (AMD EPYC), summing to 97 s.", "r²SCAN relaxation, 11 runs: from 10 s (16 atoms, 216 k-points, spin-polarised, 4 steps) to 26 s (8 atoms, 1,200 k-points, spin-polarised, 7 steps) on 16 vCPUs (AMD EPYC), summing to 2.9 min.", "r²SCAN single point with band energies, 6 runs (16 atoms, 216 k-points, spin-polarised): from 7 s (bands at 7 k-points) to 20 s (bands at 146 k-points) on 16 vCPUs (AMD EPYC), summing to 60 s.", "Together these used 92 vCPU-minutes."]}}